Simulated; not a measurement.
{"material": "amorphous SiO₂/largely crystalline HfO₂ with an oxide layer of 50% Lu and 50% Pm", "family": "dipole layers between amorphous silica and largely crystalline hafnia", "design": {"dopant": "Lu", "codopant": "Pm", "share": 50}, "added_cations_1e14_per_cm2": {"Lu": 3.63, "Pm": 3.63}, "method": "Learned potentials made this structure. NEP89 quenched the two films, and PET-MAD relaxed them, and then, with every mass set to 25 u, melted the middle of the stack at 5000 K, held it at 3200 K for 4.5 ps, cooled it to 1400 K in 9 ps and then to 100 K, and relaxed it. r²SCAN in our DFT code at 500 eV (PAW, Γ point, dipole correction) then relaxed it for up to 12 steps, towards 0.12 eV/Å. Atoms tagged 0 stayed where the potentials put them, and those tagged 2 moved as one body. The undoped stacks' and crystalline oxides' values were calculated beforehand in our DFT code, with the same PAW files. A threshold shift is the vacuum step of a blank, which is the same stack with a layer of HfO₂, less this stack's. The learned potential is poor for open 4f shells, so it melted La in place of Pm, and only the DFT relaxation tells the two apart. There Pm is trivalent, with its 4f electrons held in the core, so their levels are left out of the gap.", "check_against_measurements": "This method missed its check: for six elements, differences between mean shifts were 0.32 V off, where 0.25 was allowed and predicting no change gives 0.44. That supports a large change's direction, and not its size. The other quantities are unchecked. No measured shift was compared for Lu. No measured shift was compared for Pm.", "limits": "There is no silicon channel, gate metal or fixed charge, and the layer was put at the interface by hand. The potentials have no explicit long-range electrostatics. PET-MAD's energies favour large dipoles more than r²SCAN's do, so it probably exaggerates differences between layers. The slab's free faces can set its gap. The melt's height is fixed by an assumed volume for each oxide, which the added thickness mostly repeats.", "note": "This is one small glass. Its step scatters from glass to glass by 0.6 to 1.2 V, depending on the layer, so only the mean of many is a prediction. A state's shares are as our DFT code divides it among the atoms, and another division would give other shares.", "caution": "Some of these results are doubtful; see the notes after them.", "zero_of_the_shifts": "The blank only adds HfO₂ to HfO₂, which should shift nothing, yet its vacuum step lies 0.26 ± 0.05 V from that of the stack with no layer, for an unknown cause. So the zero of these shifts is unsure by about that much, and those from the blank were mostly more negative than the measured ones.", "threshold_shift_of_all_cells_V": {"mean": -0.48, "standard_error": 0.073, "cells": 127, "mean_from_the_stack_with_no_layer": -0.215}, "r2SCAN": {"vacuum_step_hafnia_less_silica_eV": -1.047, "slab_gap_eV": 4.376, "highest_filled_state_shares": {"Si": 0.01, "O": 0.91, "Hf": 0.03, "Lu": 0.05, "Pm": 0.0}, "lowest_empty_state_shares": {"Si": 0.0, "O": 0.41, "Hf": 0.58, "Lu": 0.0, "Pm": 0.01}, "threshold_shift_V": -0.461, "largest_force_left_eV_per_angstrom": 0.636, "dopants": {"Lu": {"effective_coordination_number": 5.87, "oxygen_bond_angstrom": 2.254, "share_of_its_oxygens_on_Si": 0.62, "share_of_its_oxygens_on_Hf": 0.48}, "Pm": {"effective_coordination_number": 4.81, "oxygen_bond_angstrom": 2.364, "share_of_its_oxygens_on_Si": 0.42, "share_of_its_oxygens_on_Hf": 0.63}}, "Si_O_Si_bridges": 41, "oxygens_on_one_Si": 15, "O_O_bonds": 0}, "structure_from_the_learned_potentials": {"cell_angstrom": [10.5, 10.5, 29.0], "elements": "Si O O O O O O Si O Si O O Si O Si Si O O O O O O O Si O Si Si Si O Si O O Si O Si O O O Si Si O O O O O O Si Si O O O O O O Si Si O O O O O Si Si O O O O Si O Si O Si O Hf Hf O Hf Hf Hf O O Hf Hf O O Hf Hf O Hf O O O O O O O Hf O Hf Hf O O O Hf O O O O O O Hf O O Hf O O O Hf O O O Hf O O O Hf O Hf O O O O O O O Hf Hf O Hf Hf O O O O Lu O Pm O O Pm Pm O O O O O Lu Pm Lu O O O Lu O", "tags": "00010101010100010110011010101001110000010110100111100011001011001011111012222121222122121121212221111221221122111111122222211221112121211221211111111111111111111111", "positions_angstrom": [[4.192, 7.309, 6.14], [10.113, 2.678, 6.816], [5.676, 0.878, 5.018], [4.863, 8.956, 15.543], [7.445, 2.252, 6.524], [5.056, 6.76, 12.685], [2.158, 2.069, 6.295], [4.639, 7.464, 16.193], [2.629, 6.923, 5.913], [0.643, 0.817, 11.274], [1.363, 6.406, 8.241], [10.386, 5.295, 10.213], [7.486, 5.762, 8.475], [6.693, 7.176, 8.362], [5.198, 10.013, 5.837], [8.579, 0.31, 9.685], [8.448, 8.192, 6.274], [7.756, 5.272, 10.014], [9.018, 5.985, 12.418], [10.499, 6.681, 5.873], [5.989, 3.708, 5.15], [3.806, 3.268, 9.708], [0.933, 7.624, 10.745], [3.377, 1.341, 7.09], [1.548, 10.075, 11.717], [1.363, 6.176, 6.613], [4.53, 0.346, 13.196], [5.959, 2.256, 5.9], [4.364, 9.371, 12.464], [1.162, 3.162, 6.976], [6.44, 9.789, 6.858], [8.859, 3.55, 11.601], [1.142, 6.266, 9.865], [8.012, 7.793, 15.999], [8.837, 1.728, 7.121], [5.156, 6.067, 5.781], [8.263, 9.516, 8.677], [6.666, 4.734, 7.52], [5.213, 7.354, 8.978], [9.346, 2.713, 12.958], [4.788, 8.552, 5.234], [4.724, 4.473, 11.586], [4.779, 5.808, 9.366], [4.737, 2.256, 7.0], [6.893, 8.475, 12.52], [1.644, 3.34, 8.532], [6.424, 5.077, 5.926], [5.39, 8.245, 11.982], [10.136, 0.2, 10.174], [5.202, 8.185, 10.347], [2.455, 5.497, 10.517], [8.926, 6.031, 7.791], [8.643, 1.626, 8.728], [3.774, 10.405, 6.506], [3.892, 4.798, 10.226], [9.027, 5.122, 11.078], [4.245, 7.67, 7.738], [7.83, 5.786, 5.426], [7.631, 0.591, 10.97], [1.404, 4.589, 6.29], [3.015, 7.254, 16.006], [0.826, 8.648, 12.068], [8.938, 6.659, 6.281], [8.978, 0.225, 6.509], [3.362, 0.495, 14.278], [2.813, 1.052, 8.588], [9.84, 8.941, 12.633], [2.486, 2.362, 9.483], [1.631, 2.001, 10.783], [4.719, 5.188, 13.068], [0.796, 5.18, 16.075], [8.029, 9.513, 7.066], [8.18, 10.249, 15.289], [9.54, 1.429, 23.555], [4.292, 9.263, 22.454], [0.793, 7.824, 23.978], [6.041, 1.428, 23.556], [1.073, 1.121, 17.217], [9.54, 6.679, 23.554], [2.473, 2.674, 17.319], [2.542, 8.146, 22.162], [7.79, 9.266, 22.457], [2.541, 6.675, 23.551], [2.41, 5.194, 18.602], [0.788, 5.383, 23.921], [0.791, 4.012, 22.452], [9.501, 3.343, 19.449], [7.786, 5.385, 23.928], [2.534, 10.123, 19.585], [0.726, 9.496, 20.383], [7.792, 2.578, 23.981], [7.953, 2.045, 13.412], [6.041, 2.898, 22.166], [4.817, 6.782, 20.134], [7.792, 7.827, 23.982], [4.29, 7.824, 23.98], [7.789, 4.015, 22.455], [6.023, 0.292, 13.904], [9.652, 9.139, 16.236], [5.933, 8.409, 19.296], [4.175, 4.168, 20.328], [2.541, 2.896, 22.16], [4.289, 2.574, 23.98], [9.772, 3.998, 16.139], [7.786, 0.136, 23.93], [9.529, 0.176, 21.97], [5.785, 1.79, 16.421], [6.289, 10.012, 18.039], [0.793, 2.574, 23.979], [2.536, 0.171, 21.969], [2.948, 6.31, 20.109], [3.764, 1.47, 19.6], [2.267, 7.872, 19.176], [2.529, 3.059, 19.29], [8.542, 1.573, 19.665], [1.814, 8.05, 13.227], [9.916, 10.311, 17.863], [0.791, 9.262, 22.453], [9.54, 8.15, 22.166], [6.036, 0.175, 21.97], [0.788, 0.133, 23.923], [4.291, 4.013, 22.453], [2.537, 5.421, 21.968], [7.72, 9.367, 20.249], [9.398, 4.878, 18.137], [6.041, 6.676, 23.554], [6.035, 5.424, 21.968], [6.031, 5.12, 19.772], [1.188, 1.343, 19.312], [0.783, 3.792, 20.279], [4.291, 0.133, 23.925], [8.186, 5.127, 15.869], [6.042, 8.149, 22.166], [4.435, 9.46, 20.251], [9.528, 5.425, 21.969], [6.261, 10.465, 15.951], [9.456, 10.308, 19.807], [9.54, 2.9, 22.166], [2.541, 1.426, 23.553], [8.298, 6.47, 17.505], [4.29, 5.382, 23.924], [10.262, 1.442, 12.499], [5.782, 4.258, 18.051], [7.711, 4.029, 20.29], [8.119, 10.246, 13.002], [7.198, 6.728, 19.152], [7.395, 6.568, 14.073], [10.074, 3.588, 14.111], [4.696, 1.562, 12.148], [6.018, 1.254, 19.672], [4.752, 3.749, 16.127], [2.409, 10.123, 17.579], [0.574, 7.896, 15.568], [0.619, 0.066, 15.559], [10.016, 2.54, 17.475], [3.381, 4.944, 13.903], [6.382, 2.674, 12.085], [1.293, 5.978, 14.0], [1.365, 6.854, 17.422], [6.009, 4.344, 13.635], [5.436, 6.226, 15.52], [9.837, 7.631, 17.849], [2.38, 9.306, 15.093], [5.071, 7.583, 17.729]]}, "structure_after_r2SCAN": {"cell_angstrom": [10.5, 10.5, 29.0], "elements": "Si O O O O O O Si O Si O O Si O Si Si O O O O O O O Si O Si Si Si O Si O O Si O Si O O O Si Si O O O O O O Si Si O O O O O O Si Si O O O O O Si Si O O O O Si O Si O Si O Hf Hf O Hf Hf Hf O O Hf Hf O O Hf Hf O Hf O O O O O O O Hf O Hf Hf O O O Hf O O O O O O Hf O O Hf O O O Hf O O O Hf O O O Hf O Hf O O O O O O O Hf Hf O Hf Hf O O O O Lu O Pm O O Pm Pm O O O O O Lu Pm Lu O O O Lu O", "tags": "00010101010100010110011010101001110000010110100111100011001011001011111012222121222122121121212221111221221122111111122222211221112121211221211111111111111111111111", "positions_angstrom": [[4.192, 7.309, 6.14], [10.113, 2.678, 6.816], [5.676, 0.878, 5.018], [5.197, 8.616, 15.183], [7.445, 2.252, 6.524], [5.31, 6.588, 12.534], [2.158, 2.069, 6.295], [4.938, 7.098, 15.76], [2.629, 6.923, 5.913], [0.752, 0.625, 11.134], [1.363, 6.406, 8.241], [10.46, 5.052, 10.03], [7.486, 5.762, 8.475], [6.693, 7.176, 8.362], [5.198, 10.013, 5.837], [8.649, 0.29, 9.64], [8.448, 8.192, 6.274], [7.791, 5.227, 9.987], [9.267, 5.73, 12.267], [10.499, 6.681, 5.873], [5.989, 3.708, 5.15], [3.809, 3.29, 9.702], [0.775, 7.502, 10.585], [3.377, 1.341, 7.09], [1.615, 9.862, 11.593], [1.363, 6.176, 6.613], [4.634, 0.242, 13.093], [5.959, 2.256, 5.9], [4.455, 9.162, 12.599], [1.162, 3.162, 6.976], [6.44, 9.789, 6.858], [8.936, 3.314, 11.364], [1.153, 6.131, 9.817], [8.216, 7.501, 15.531], [8.837, 1.728, 7.121], [5.156, 6.067, 5.781], [8.263, 9.516, 8.677], [6.666, 4.734, 7.52], [5.213, 7.354, 8.978], [9.522, 2.548, 12.71], [4.788, 8.552, 5.234], [4.768, 4.411, 11.635], [4.764, 5.826, 9.406], [4.737, 2.256, 7.0], [7.047, 8.416, 12.413], [1.644, 3.34, 8.532], [6.424, 5.077, 5.926], [5.524, 8.118, 11.952], [10.228, 0.085, 10.009], [5.243, 8.221, 10.33], [2.459, 5.458, 10.581], [8.926, 6.031, 7.791], [8.643, 1.626, 8.728], [3.774, 10.405, 6.506], [3.942, 4.787, 10.316], [9.122, 4.898, 10.91], [4.245, 7.67, 7.738], [7.83, 5.786, 5.426], [7.744, 0.545, 10.954], [1.404, 4.589, 6.29], [3.321, 6.995, 15.735], [0.916, 8.414, 11.954], [8.938, 6.659, 6.281], [8.978, 0.225, 6.509], [3.606, 0.407, 14.31], [2.813, 1.052, 8.588], [9.992, 8.693, 12.682], [2.512, 2.37, 9.482], [1.665, 1.904, 10.764], [4.891, 5.055, 13.203], [1.034, 4.748, 15.696], [8.029, 9.513, 7.066], [8.395, 10.019, 15.04], [9.806, 0.808, 22.96], [4.558, 8.642, 21.86], [1.059, 7.203, 23.384], [6.307, 0.806, 22.961], [1.402, 0.675, 16.648], [9.806, 6.058, 22.959], [2.849, 2.223, 16.821], [2.808, 7.525, 21.567], [8.056, 8.644, 21.863], [2.807, 6.054, 22.956], [2.632, 4.706, 18.144], [1.054, 4.762, 23.326], [1.057, 3.391, 21.858], [9.731, 2.771, 18.869], [8.052, 4.764, 23.333], [2.82, 9.617, 19.028], [1.0, 8.95, 19.802], [8.058, 1.957, 23.387], [8.223, 1.984, 13.448], [6.307, 2.277, 21.571], [5.074, 6.209, 19.578], [8.058, 7.206, 23.387], [4.556, 7.203, 23.385], [8.055, 3.394, 21.861], [6.19, 0.406, 13.687], [9.942, 8.72, 15.688], [6.26, 7.838, 18.899], [4.5, 3.537, 19.737], [2.807, 2.274, 21.566], [4.555, 1.954, 23.385], [9.978, 3.645, 15.681], [8.052, -0.485, 23.335], [9.795, -0.445, 21.376], [5.985, 1.298, 16.544], [6.61, 9.465, 17.663], [1.059, 1.953, 23.384], [2.802, -0.45, 21.374], [3.195, 5.85, 19.595], [4.041, 0.915, 19.084], [2.585, 7.413, 18.646], [2.811, 2.54, 18.807], [8.818, 0.976, 19.058], [2.023, 7.683, 12.877], [10.283, 9.843, 17.304], [1.057, 8.641, 21.859], [9.806, 7.529, 21.572], [6.302, -0.446, 21.375], [1.054, -0.488, 23.328], [4.557, 3.392, 21.858], [2.803, 4.8, 21.374], [8.046, 8.721, 19.71], [9.479, 4.377, 17.629], [6.307, 6.055, 22.96], [6.301, 4.803, 21.373], [6.294, 4.562, 19.165], [1.498, 0.829, 18.736], [1.009, 3.213, 19.707], [4.557, -0.488, 23.331], [8.498, 4.907, 15.308], [6.308, 7.528, 21.572], [4.688, 8.874, 19.701], [9.794, 4.804, 21.374], [6.506, 10.099, 15.726], [9.732, 9.712, 19.222], [9.806, 2.279, 21.572], [2.807, 0.805, 22.958], [8.497, 6.09, 17.034], [4.556, 4.761, 23.33], [10.283, 1.141, 12.342], [5.976, 4.024, 17.333], [7.887, 3.354, 19.682], [8.374, 10.124, 12.887], [7.534, 6.167, 18.793], [7.618, 6.366, 13.697], [10.483, 3.454, 13.633], [4.657, 1.327, 11.912], [6.283, 0.753, 19.066], [4.824, 3.064, 15.721], [2.72, 9.658, 17.006], [0.857, 7.412, 15.126], [0.9, -0.381, 15.005], [10.343, 2.1, 16.92], [3.437, 4.701, 13.82], [6.465, 2.312, 12.132], [1.391, 5.581, 13.612], [1.603, 6.419, 16.964], [6.062, 3.907, 13.571], [5.5, 5.893, 14.789], [10.054, 7.214, 17.37], [2.722, 8.914, 14.681], [5.679, 6.981, 17.175]]}, "notes_on_the_results": {"known_limit": "Where our DFT code holds a lanthanide's 4f shell in the core, it uses pslibrary's PAW files with an added f projector. That projector was set by agreement with VASP, so a repeat in VASP isn't wholly independent. "}, "run_times": ["melt and quench of 2 cells with the learned potential PET-MAD, 64 runs (164 atoms): 2,799 to 5,466 s each on 4 vCPUs (AMD EPYC, Intel Xeon).", "r²SCAN relaxation in our DFT code, 128 runs (164 atoms): 192 to 1,588 s each on 16 vCPUs (AMD EPYC, Intel Xeon).", "HSE06 single point in our DFT code, 4 runs (164 atoms): 889 to 1,066 s each on 16 vCPUs (Intel Xeon)."]}